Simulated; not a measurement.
{"formula": "SrSmCuS3", "space_group": "Pnma", "property": "refractive index and optical absorption", "method": {"name": "r²SCAN by independent particles, moved to HSE06's gap, without excitons, local fields, phonons or spin–orbit coupling", "program": "our DFT code"}, "notes": ["The 4f electrons of Sm are held in the core, so every transition from or to them is missing, and the real crystal can absorb light below these onsets.", "The onsets share the error of HSE06's gap. In our tests on 80 compounds of Cu or Ag, HSE06 missed the measured gap by 0.35 eV on average, and was usually too narrow.", "The remaining notes are on the crystal's structure and ground state.", "Sm is calculated as trivalent, with its 4f electrons held in the core, so their moment and levels are left out. Its PAW file is pslibrary's, regenerated with an added f projector that was set by agreement with VASP.", "Sm's empty 4f level may really lie below the conduction band, and narrow the gap.", "r²SCAN puts Cu's and Ag's filled d levels too high, so such a compound's gap is typically 0.6 to 1.1 eV too narrow, and can close."], "caution": "The crystal's structure or ground state is in some doubt; see the notes after the results.", "values": {"refractive_index_at_long_wavelengths": 2.43, "electronic_permittivity": 5.88, "refractive_index_at_589_nm": 2.58, "refractive_index_at_589_nm_by_polarisation": {"along a": 2.61, "along b": 2.61, "along c": 2.52}, "birefringence_at_long_wavelengths": 0.087, "birefringence_at_589_nm": 0.093, "abbe_number": null, "onset_of_direct_absorption_at_1_per_μm_eV": 2.72, "onset_above_band_gap_eV": 0.57, "onset_of_direct_absorption_at_10_per_μm_eV": 3.83, "direct_absorption_at_589_nm_per_μm": 0, "efficiency_of_an_ideal_solar_cell_0.5_μm_thick_by_direct_absorption_percent": 7.4}, "structure": {"cell": {"a": 10.491, "b": 3.974, "c": 12.983}, "sites": [["Sr", "4c", 0.2154, 0.25, 0.0027], ["Sm", "4c", 0.4813, 0.25, 0.7638], ["Cu", "4c", 0.2688, 0.25, 0.2766], ["S", "4c", 0.1031, 0.25, 0.3952], ["S", "4c", 0.2374, 0.25, 0.6738], ["S", "4c", 0.4501, 0.25, 0.3802]], "relaxed_in": "r²SCAN", "starting_structure": "a measured one from the Crystallography Open Database"}, "ground_state": {"method": "r²SCAN", "program": "our DFT code", "energy_above_hull_meV_per_atom": 0, "magnetic_order_without_4f_moments": "none"}, "notes_on_the_results": {"notes": ["Every transition is moved up by 0.70 eV, which makes the least direct gap 2.15 eV, as in HSE06. That is also its band gap.", "The transition across r²SCAN's least direct gap, at Γ, is forbidden or nearly so: its Kane energy 2|p|²/m is under 0.01 eV. The first transition at that point whose mean Kane energy is 1 eV or more lies 1.62 eV higher.", "Direct absorption that is under 1 per μm, but can still matter in a thick piece, begins at the least direct gap of 2.15 eV.", "Some polarisation reaches 1 per μm at 2.69 eV, and at 2.96 eV all of them do, a spread of 0.27 eV. By axis, it is first reached at 2.96 eV along a, 2.84 eV along b and 2.69 eV along c.", "Up to 9 eV, the mean ε₂, smoothed, has peaks of 10 at 4.5 eV, 7.7 at 6.8 eV and 7.9 at 8.3 eV.", "The mean index rises by 0.1520 from 656 to 486 nm, for an Abbe number of 10.4, which doesn't count, since the crystal absorbs at or near those wavelengths.", "Sunlight (AM1.5G) offers 11.5 mA/cm² above the band gap of 2.15 eV, of which a film 500 nm thick on a mirror, with no reflection at its front, absorbs 4.4. With only the radiative loss of a perfect absorber with that gap, a film's efficiency would be 7.4%.", "The remaining notes are on the crystal's structure and ground state.", "Learned potentials relaxed some other structures of this formula and put them higher, and DFT didn't calculate them, so one may still be lower."], "on_the_method": {"known_error": "We have no test with 4f electrons held in the core, and in our tests on 54 other crystals with direct gaps over 1.2 eV, it missed the refractive index measured below the gap by 3% on average."}}, "run_times": {"this_property": ["Our DFT code, HSE06 single point (24 atoms, 32 k-points): 2.9 min on 32 vCPUs (AMD EPYC).", "Our DFT code, r²SCAN single point with independent-particle optics, 2 runs (24 atoms, 40 k-points): 65 s (1 k-point for the optics, 75 empty bands) and 20 min (141 empty bands) on 4 vCPUs (AMD EPYC).", "Together these used 2.9 vCPU-hours."]}}